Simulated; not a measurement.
{"formula": "Rb2TbHoO4", "space_group": "P2/m", "property": "relaxed structure and formation energy", "method": {"name": "r²SCAN", "program": "our DFT code", "known_error": "On compounds of trivalent lanthanides with 4f in the core in our tests, it missed measured volumes by 1.5% and five formation enthalpies by 0.1 eV per atom on average. Its competing phases and elements may have used any of our builds. Put on one zero, their energies agreed within 0.13 meV per atom in nine of ten, but about one magnetic run in fifty ended in another state."}, "notes": ["A learned potential took the relaxation's first steps, and DFT finished it. No distortion of lower symmetry was looked for, except any that an order of spins or orbitals brings, so the crystal may be unstable against one.", "The hull is built from a list of measured and predicted phases of these elements, in the same method. Most of those were relaxed by a learned potential and then loosely by DFT, which in a few left the potential's cell as it was.", "A label such as Rb1 counts that element's sites, in the structure's order.", "The formation energy is relative to bcc Rb, hcp Tb (taken without spin, though weak 5d moments would lower that metal by about 20 meV per atom in r²SCAN with 4f frozen), hcp Ho (taken without spin, though weak 5d moments would lower that metal by about 20 meV per atom in r²SCAN with 4f frozen) and O₂ molecules.", "Our list of phases has no other structure of this formula, so none was compared.", "Tb and Ho are calculated as trivalent, with their 4f electrons held in the core, so those moments and levels are left out. Their PAW files are pslibrary's, regenerated with an added f projector that was set by agreement with VASP.", "Holding 4f in the core leaves false steps in formation energy from one lanthanide to the next. In our tests against measurement, and relative to La₂O₃, the sesquioxides in plain r²SCAN are bound too weakly by 0.4 eV for each Pr, 0.25 for Nd and 0.1 for Sm, and too strongly by up to 0.1 for Tb to Er and 0.2 for Tm. Gd's and Lu's, with 4f in the valence, are 0.15 and 0.2 too weak on that scale. The steps are smaller in alloys. The energy above the hull mostly cancels these steps. A frozen 4f shell overstates the lanthanides' contraction. In our r²SCAN tests against measured cells, insulators' volumes were typically 2% too large with Pr or Nd and 1 to 2% too small with Dy to Tm, against 0.5% too large with Y, La or Lu. Tb's filled 4f level can really lie above the anions' bands, and narrow the gap greatly. Tb₂O₃'s measured optical gap is 3.8 eV (quoted by Gillen et al., arXiv:1208.0503), while in our test HSE06 gave 5.1 with Tb's 4f shell frozen.", "The gap in r²SCAN is usually too narrow, unless a real 4f level lies inside it."], "values": {"formation_energy_eV_per_atom": -2.973, "energy_above_hull_meV_per_atom": 1, "band_gap_eV": 4.04, "gap_is_direct": false, "least_direct_gap_eV": 4.07, "density_g_per_cm3": 6.8, "volume_Å3_per_atom": 17.05, "magnetic_order_without_4f_moments": "none", "dimensions_of_bonding": 3, "is_polar": false, "nearest_neighbours_Å": {"Ho–O": 2.3, "Tb–O": 2.32, "Rb–O": 2.9}, "neighbours": {"Rb1": "6 O at 2.92 Å", "Rb2": "6 O (2 at 2.90 and 4 at 2.91 Å)", "Tb": "6 O at 2.32 Å [TbO₆ octahedron, angles 82 to 98°]", "Ho": "6 O at 2.30 Å [HoO₆ octahedron, angles 82 to 98°]", "O1": "1 Ho at 2.30 Å, 2 Tb at 2.32 Å and 3 Rb (2 at 2.91 and 1 at 2.92 Å)", "O2": "2 Ho at 2.30 Å, 1 Tb at 2.32 Å and 3 Rb (1 at 2.90 and 2 at 2.92 Å)"}, "shortest_distances_of_other_pairs_Å": {"Rb–Rb": 3.48, "Tb–Tb": 3.48, "Ho–Ho": 3.48, "Tb–Ho": 3.48, "Rb–Tb": 3.82, "Rb–Ho": 3.82}, "lowest_mixture_of_other_formulas": [{"formula": "RbHoO2", "space_group": "R-3m", "share_of_atoms": 0.5, "formation_energy_eV_per_atom": -2.997, "structure_is_from": "the Materials Project"}, {"formula": "RbTbO2", "space_group": "R-3m", "share_of_atoms": 0.5, "formation_energy_eV_per_atom": -2.951, "structure_is_by_analogy": true}], "energy_above_that_mixture_meV_per_atom": 1}, "structure": {"cell": {"a": 6.026, "b": 3.479, "c": 6.811, "beta": 107.15}, "sites": [["Rb", "1a", 0, 0, 0], ["Rb", "1e", 0.5, 0.5, 0], ["Tb", "1f", 0, 0.5, 0.5], ["Ho", "1g", 0.5, 0, 0.5], ["O", "2m", 0.2282, 0, 0.6761], ["O", "2n", 0.2775, 0.5, 0.3245]], "relaxed_in": "r²SCAN", "before_relaxation": {"source": "a calculated one from the Alexandria database", "space_group": "P2/m", "cell": {"a": 6.085, "b": 3.513, "c": 6.869, "beta": 107.16}, "sites": [["Rb", "1a", 0, 0, 0], ["Rb", "1e", 0.5, 0.5, 0], ["Tb", "1f", 0, 0.5, 0.5], ["Ho", "1g", 0.5, 0, 0.5], ["O", "2m", 0.2275, 0, 0.6755], ["O", "2n", 0.2774, 0.5, 0.325]]}}, "notes_on_the_results": {"notes": ["Through its 6 O, Tb shares edges with 2 Tb and 4 Ho. Through its 6 O, Ho shares edges with 4 Tb and 2 Ho. That count leaves out Rb.", "No moments survive from a start with parallel spins.", "The band gap is indirect, from Γ to the zone-boundary point k = (0.5, 0.5, −0.5). The least direct gap lies at Γ. Here k is in the reciprocal axes of the conventional cell."]}, "run_times": {"relaxation_and_ground_state": ["The learned potential PET-OMat, first guess at the structure, which DFT may not use (8 atoms): 7 s on 4 vCPUs (AMD EPYC).", "Our DFT code, r²SCAN single point, 2 runs (8 atoms): 10 s (72 k-points, spin-polarised) and 16 s (270 k-points) on 4 vCPUs (Intel Xeon).", "Our DFT code, r²SCAN relaxation (8 atoms, 72 k-points, 7 steps): 23 s on 4 vCPUs (Intel Xeon).", "Our DFT code, r²SCAN single point with band energies, 2 runs (8 atoms, 72 k-points): 9 s (bands at 25 k-points) and 19 s (bands at 137 k-points) on 4 vCPUs (Intel Xeon).", "Together these used 5.6 vCPU-minutes."]}}